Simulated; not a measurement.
{"series": "MoF2*, on the clean faces of conductors", "what_changes": "the face", "about": "These values are gathered from the members' own records, and the series may have further members that aren't given here. A pair of members is compared in the methods that have both. The methods disagree on it if two put it in opposite orders, each by more than any stated margin, and it's otherwise too close to tell if one is within that margin. Signs are counted likewise. A percentage is null where the mean size is within the margin. Agreement between methods doesn't show that they're right.", "quantities": [{"quantity": "the energy of Mo(solid) + 2 HF(g) → MoF2* + H2(g), in eV", "methods_and_checks": ["Plane-wave PAW DFT. rev-vdW-DF2 made the structures and vibrations, from starts that learned potentials proposed, and r²SCAN+rVV10, optB88-vdW and RPBE are single points on those structures. optB88-vdW is close kin to rev-vdW-DF2, so their agreement shows little, and RPBE has no dispersion, so it binds large fragments too weakly. A star marks what is adsorbed. Each fragment is alone in its cell on a clean face, where a film that grows is crowded and rough. Energies are electronic, with no zero-point energy unless they say so. Against 9 binding energies of H, O and small molecules on Ru, Rh and Ir, derived from measurements, the mean absolute error was 0.33 eV (29% of the mean size) in rev-vdW-DF2, 0.49 (43%) in r²SCAN+rVV10, 0.33 (29%) in optB88-vdW and 0.29 (25%) in RPBE. In rev-vdW-DF2, all of them were too strong. RPBE's error is mostly that of NH₃ and two alkanes, which it binds too weakly or not at all. In rev-vdW-DF2, 7 differences between them of over 0.2 eV (0.61 on average) were 25% off, and 100% had the right sign. So rev-vdW-DF2 missed our pass mark (0.2 eV and 25%, with differences under 50% off and 85% right in sign). Trends between faces are barely tested. No measured case had a halogen, a precursor or a large ligand, or was on Mo or a compound. In all 26 whole reactions that were checked against tabulated enthalpies (of metal halides, carbonyls and RuO₄), all four methods put the way from the gaseous precursor to the film too far uphill, by a mean 1.6 to 1.9 eV a molecule (47% to 57% of the mean size). Their spread doesn't show this error, and how it's shared among the steps is unknown."], "members": [{"member": "Mo(110)", "rev-vdW-DF2": -1.92, "r²SCAN+rVV10": -2.14, "optB88-vdW": -2.18, "RPBE": -1.42}, {"member": "Mo(111)", "rev-vdW-DF2": -3.16, "r²SCAN+rVV10": -3.53, "optB88-vdW": -3.33, "RPBE": -2.73}, {"member": "Mo(321)", "note": "In DFT 1 of its 5 starts didn't stay whole, and the lowest of those became MoF* + F*, so this minimum may be a high and short-lived one, whose energy is no guide to how strongly the face binds it.", "rev-vdW-DF2": -2.44, "r²SCAN+rVV10": -2.72, "optB88-vdW": -2.64, "RPBE": -1.88}, {"member": "Mo₃Si(110)", "rev-vdW-DF2": -1.17, "r²SCAN+rVV10": -1.21, "optB88-vdW": -1.34, "RPBE": -0.89}, {"member": "Mo₅Si₃(110)", "note": "In DFT 1 of its 5 starts didn't stay whole, and the lowest of those became MoF* + F*, so this minimum may be a high and short-lived one, whose energy is no guide to how strongly the face binds it.", "rev-vdW-DF2": -1.08, "r²SCAN+rVV10": -1.28, "optB88-vdW": -1.27, "RPBE": -0.76}, {"member": "hexagonal MoSi₂(10-11)", "rev-vdW-DF2": -1.5, "r²SCAN+rVV10": -1.69, "optB88-vdW": -1.7, "RPBE": -1.12}, {"member": "tetragonal MoSi₂(110)", "rev-vdW-DF2": -1.33, "r²SCAN+rVV10": -1.6, "optB88-vdW": -1.57, "RPBE": -0.83}, {"member": "tetragonal MoSi₂(112)", "note": "It moves distant atoms of the slab by up to 0.54 Å, so its energy may include a change of the face itself. In DFT 2 of its 3 starts didn't stay whole, and the lowest of those became MoF* + F*, so this minimum may be a high and short-lived one, whose energy is no guide to how strongly the face binds it.", "rev-vdW-DF2": -0.66, "r²SCAN+rVV10": -0.78, "optB88-vdW": -0.97, "RPBE": -0.28}, {"member": "β-Mo₂N(001)", "rev-vdW-DF2": -1.83, "r²SCAN+rVV10": -2.09, "optB88-vdW": -2.11, "RPBE": -1.15}], "agreement": {"margin": 0.05, "all methods but RPBE": {"on_each_member's_sign": {"agree": 9, "disagree": 0}, "on_each_pair's_order": {"agree": 34, "disagree": 1, "too_close_to_tell": 1}}, "all methods": {"on_each_member's_sign": {"agree": 9, "disagree": 0}, "on_each_pair's_order": {"agree": 32, "disagree": 2, "too_close_to_tell": 2}}, "r²SCAN+rVV10 against rev-vdW-DF2": {"on_each_member's_sign": {"agree": 9, "disagree": 0}, "on_each_pair's_order": {"agree": 34, "disagree": 1, "too_close_to_tell": 1}, "mean_difference": -0.217, "mean_absolute_difference_as_percent_of_the_mean_size": 12.9, "mean_absolute_difference_in_changes_between_members_as_percent_of_their_mean_size": 12.6}, "optB88-vdW against rev-vdW-DF2": {"on_each_member's_sign": {"agree": 9, "disagree": 0}, "on_each_pair's_order": {"agree": 36, "disagree": 0}, "mean_difference": -0.224, "mean_absolute_difference_as_percent_of_the_mean_size": 13.4, "mean_absolute_difference_in_changes_between_members_as_percent_of_their_mean_size": 6.7}, "RPBE against rev-vdW-DF2": {"on_each_member's_sign": {"agree": 9, "disagree": 0}, "on_each_pair's_order": {"agree": 34, "disagree": 1, "too_close_to_tell": 1}, "mean_difference": 0.448, "mean_absolute_difference_as_percent_of_the_mean_size": 26.7, "mean_absolute_difference_in_changes_between_members_as_percent_of_their_mean_size": 16.7}}}]}